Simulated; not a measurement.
{"formula": "Ti2VPt5", "space_group": "Ibam", "property": "relaxed structure and formation energy", "method": {"name": "r²SCAN", "program": "our DFT code", "known_error": "On magnetic metals in our tests, it missed measured formation enthalpies by 0.08 eV per atom and volumes by 2% on average. Its competing phases and elements may have used any of our builds. Put on one zero, their energies agreed within 0.13 meV per atom in nine of ten, but about one magnetic run in fifty ended in another state."}, "notes": ["A learned potential took the relaxation's first steps, and DFT finished it. No distortion of lower symmetry was looked for, except any that an order of spins or orbitals brings, so the crystal may be unstable against one.", "The values with spin–orbit coupling rest on a further run, with no atom moved and the spins started along c. All the others leave it out. In our tests on six compounds, our DFT code and VASP differed by 0.01 eV per atom on average in the coupling's effect on the formation energy.", "The hull is built from a list of measured and predicted phases of these elements, in the same method. Most of those were relaxed by a learned potential and then loosely by DFT, which in a few left the potential's cell as it was.", "In our tests the cohesive energies of 22 transition metals missed by 0.4 eV per atom on average, and a compound carries its elements' errors in proportion.", "The states at the Fermi level are averaged over about 0.1 eV.", "A label such as Pt1 counts that element's sites, in the structure's order.", "The formation energy is relative to ω-Ti (lower in r²SCAN than its usual form), bcc V and fcc Pt.", "Our list of phases has no other structure of this formula, so none was compared.", "r²SCAN can give a metal moments that are too large, or that the real one lacks, and can choose the wrong order."], "structure": {"cell": {"a": 5.479, "b": 11.023, "c": 8.006}, "sites": [["Ti", "8j", 0.2196, 0.3603, 0], ["V", "4a", 0, 0, 0.25], ["Pt", "4b", 0.5, 0, 0.25], ["Pt", "8g", 0, 0.2461, 0.25], ["Pt", "8j", 0.216, 0.1066, 0]], "relaxed_in": "r²SCAN", "before_relaxation": {"source": "a calculated one, made by putting other elements into a structure from the Materials Project or the Crystallography Open Database and relaxing it with the learned potential PET-OMat", "space_group": "Ibam", "cell": {"a": 5.481, "b": 11.018, "c": 8.141}, "sites": [["Ti", "8j", 0.2146, 0.3586, 0], ["V", "4a", 0, 0, 0.25], ["Pt", "4b", 0.5, 0, 0.25], ["Pt", "8g", 0, 0.2447, 0.25], ["Pt", "8j", 0.2111, 0.1029, 0]]}}, "values": {"formation_energy_eV_per_atom": -0.883, "energy_above_hull_meV_per_atom": 27, "cohesive_energy_eV_per_atom": 6.19, "band_gap_eV": 0.0, "states_at_fermi_level_per_eV_per_atom": 0.64, "unenhanced_sommerfeld_coefficient_mJ_per_K2_per_mol_of_atoms": 1.51, "density_g_per_cm3": 15.41, "volume_Å3_per_atom": 15.11, "magnetic_order": "antiferromagnetic", "kind_of_order_is_decided_in_this_method": true, "net_moment_μB_per_formula_unit": 0.0, "formation_energy_with_spin_orbit_eV_per_atom": -0.869, "band_gap_with_spin_orbit_eV": 0.0, "states_at_fermi_level_with_spin_orbit_per_eV_per_atom": 0.68, "dimensions_of_bonding": 3, "is_polar": false, "nearest_neighbours_Å": {"V–Pt": 2.61, "Ti–Pt": 2.65}, "neighbours": {"Ti": "10 Pt at 2.65 to 2.80 Å and 2 V at 2.96 Å [cuboctahedron]", "V": "8 Pt (4 at 2.61, 2 at 2.71 and 2 at 2.74 Å) and 4 Ti at 2.96 Å [cuboctahedron]", "Pt1": "2 V at 2.74 Å, 6 Pt (4 at 2.79 and 2 at 2.80 Å) and 4 Ti at 2.80 Å [cuboctahedron]", "Pt2": "4 Ti (2 at 2.65 and 2 at 2.78 Å), 1 V at 2.71 Å and 7 Pt at 2.74 to 3.01 Å [cuboctahedron]", "Pt3": "2 V at 2.61 Å, 4 Ti (2 at 2.74, 1 at 2.78 and 1 at 2.80 Å) and 6 Pt (4 at 2.79 and 2 at 3.01 Å)"}, "shortest_distances_of_other_pairs_Å": {"Ti–Ti": 3.66}, "lowest_mixture_of_other_formulas": [{"formula": "Ti3Pt5", "space_group": "Ibam", "share_of_atoms": 0.5, "formation_energy_eV_per_atom": -1.021, "structure_is_from": "the Materials Project"}, {"formula": "TiPt3", "space_group": "P6_3/mmc", "share_of_atoms": 0.25, "formation_energy_eV_per_atom": -0.919, "structure_is_from": "the Materials Project"}, {"formula": "VPt", "space_group": "Pmma", "share_of_atoms": 0.25, "formation_energy_eV_per_atom": -0.678, "structure_is_from": "the Materials Project"}], "energy_above_that_mixture_meV_per_atom": 27}, "run_times": {"relaxation_and_ground_state": ["The learned potential PET-OMat, first guess at the structure, which DFT may not use (16 atoms): 7 s on 4 vCPUs (Intel Xeon).", "Our DFT code, r²SCAN single point, 2 runs (16 atoms): 14 s (160 k-points, light settings) and 23 s (45 k-points, spin-polarised) on 4 vCPUs (AMD EPYC).", "Our DFT code, r²SCAN single point, 13 runs (spin-polarised): from 12 s (16 atoms, 192 k-points, light settings) to 56 s (32 atoms, 180 k-points) on 16 vCPUs, summing to 6.5 min.", "Our DFT code, r²SCAN relaxation, 2 runs (spin-polarised): 33 s (16 atoms, 192 k-points, 6 steps) and 46 s (32 atoms, 90 k-points, 5 steps) on 16 vCPUs (AMD EPYC).", "Our DFT code, r²SCAN single point with band energies (32 atoms, 180 k-points, bands at 114 k-points, spin-polarised): 99 s on 16 vCPUs (AMD EPYC).", "Our DFT code, r²SCAN single point with density of states (32 atoms, 54 k-points, 432-point k-mesh for the density of states, spin-polarised): 52 s on 16 vCPUs (AMD EPYC).", "Our DFT code, r²SCAN+SOC single point with density of states (32 atoms, 54 k-points, 432-point k-mesh for the density of states): 5.6 min on 16 vCPUs (AMD EPYC).", "Together these used 4.3 vCPU-hours."]}}